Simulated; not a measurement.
{"formula": "C26H18N6PtS4", "space_group": "P-1", "property": "Bader charges", "method": {"name": "r²SCAN+rVV10, with Bader's analysis of the density", "program": "our DFT code", "known_error": "In our tests on over 100 crystals, our DFT code's and VASP's mean charges of an element differed by 0.01 e in the median, and by about 0.3 e at most, in perchlorates, where our DFT code's match a calculation with all the electrons."}, "notes": ["Sites are numbered by element in the order of the structure's list, and are given only where an element's atoms differ by 0.05 e or more.", "A Bader charge is not an oxidation state: in a salt it's usually smaller, and in an alloy it also counts how the atoms share the space.", "Our own script averages the atoms' charges, and gives any maximum of the density on a bond between two like atoms of a non-metal or metalloid to those atoms.", "The values leave out spin–orbit coupling."], "caution": "The crystal's structure or ground state is in some doubt; see the notes after the results.", "structure": {"cell": {"a": 8.086, "b": 8.745, "c": 9.456, "alpha": 70.75, "beta": 82.21, "gamma": 84.77}, "sites": [["Pt", "1a", 0, 0, 0], ["C", "2i", 0.0357, 0.7436, 0.6554], ["C", "2i", 0.046, 0.8532, 0.734], ["C", "2i", 0.15, 0.9813, 0.6803], ["C", "2i", 0.2434, 1.0144, 0.5371], ["C", "2i", 0.2391, 0.5864, 0.0898], ["C", "2i", 0.2516, 0.6799, 0.3059], ["C", "2i", 0.2907, 0.588, 0.9439], ["C", "2i", 0.382, 0.4187, 0.4619], ["C", "2i", 0.3788, 0.5875, 0.4087], ["C", "2i", 0.4104, 0.6939, 0.8565], ["C", "2i", 0.4267, 0.7852, 0.066], ["C", "2i", 0.4792, 0.7939, 0.9192], ["C", "2i", 0.503, 0.3316, 0.5522], ["N", "2i", 0.0226, 0.6449, 0.6007], ["N", "2i", 0.3078, 0.6832, 0.1482], ["N", "2i", 0.3204, 0.0452, 0.4192], ["H", "2i", 0.1316, 0.6237, 0.3387], ["H", "2i", 0.1439, 0.5094, 0.1633], ["H", "2i", 0.2334, 0.5081, 0.9004], ["H", "2i", 0.2331, 0.8058, 0.3037], ["H", "2i", 0.2882, 0.3554, 0.4343], ["H", "2i", 0.4511, 0.6997, 0.741], ["H", "2i", 0.4249, 0.1248, 0.1461], ["H", "2i", 0.4772, 0.8561, 0.1233], ["H", "2i", 0.5061, 0.2001, 0.5915], ["S", "2i", 0.074, 0.1913, 0.0927], ["S", "2i", 0.1724, 0.1085, 0.7824]], "relaxed_in": "r²SCAN+rVV10", "starting_structure": "a measured one from the Crystallography Open Database"}, "values": {"mean_charges_e": {"Pt": 0.24, "C": 0.22, "N": -1.29, "H": 0.11, "S": -0.06}, "charges_of_unlike_sites_e": {"C1": 0.91, "C2": -0.03, "C3": -0.04, "C4": 0.93, "C5": 0.47, "C6": 0.28, "C7": 0.03, "C8": -0.04, "C9": -0.02, "C10": -0.01, "C11": 0.45, "C12": 0.03, "C13": -0.04, "N1": -1.28, "N2": -1.33, "N3": -1.28, "H1": 0.12, "H2": 0.14, "H3": 0.1, "H4": 0.08, "H5": 0.08, "H6": 0.11, "H7": 0.13, "H8": 0.12, "H9": 0.08}, "mean_basin_volumes_Å3": {"Pt": 22.9, "C": 10.2, "N": 18.2, "H": 6.0, "S": 27.2}}, "ground_state": {"method": "r²SCAN+rVV10", "program": "our DFT code", "energy_above_hull_meV_per_atom": 276, "magnetic_order": "none"}, "notes_on_the_results": {"notes": ["The remaining notes are on the crystal's structure and ground state.", "Its volume ends 6% smaller than in the measured structure from which it began. The calculation leaves out thermal and zero-point expansion.", "In our tests on crystals of molecules, so narrow a gap in r²SCAN+rVV10 was typically 25 to 40% narrower than HSE06's."]}, "run_times": {"this_property": ["Our DFT code, r²SCAN+rVV10 single point with Bader charges (55 atoms, 75 k-points): 48 s on 16 vCPUs (Intel Xeon)."]}}